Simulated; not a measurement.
{"formula": "NaNbS2", "space_group": "P6_3/mmc", "property": "Seebeck coefficient against doping and temperature", "of": {"carriers": "electrons"}, "method": {"name": "Boltzmann equation at a constant relaxation time, on HSE06's bands with spin–orbit coupling, as our own script fitted them to its levels and r²SCAN's", "program": "The DFT code and BoltzTraP2 26.3.1", "known_error": "In our tests on 16 doped crystals with gaps under 1 eV in r²SCAN, it missed 66 measured coefficients by 20 μV/K in the median, and nine in ten by under 70. Our checks add no k-points between the lines that a note describes, so a value can occasionally be off by several times what they show, above all where many bands cross near an edge, as in a supercell."}, "notes": ["Each mass is that of one parabolic band with as many electrons and the same conductivity or Seebeck coefficient. Those are of the electrons alone, and count the undoped crystal's own among them.", "The values without an axis are for grains of all orientations side by side.", "While one sign of carrier conducts, the coefficient depends on how the relaxation time changes with energy, and not on its length. The second set of values has scattering in proportion to the density of states, which in doped crystals missed measurements by more, nearly always falling short, and sometimes had the wrong sign.", "The highest power factor is sought among the dopings of 10¹⁷ to 10²¹ per cm³ that give the coefficient the carriers' own sign, and leave the Fermi level within 0.5 eV of the gap.", "Doping only moves the Fermi level in the static crystal's bands, which is crude at 10²¹ per cm³. Phonon drag and polarons are left out, and whether the crystal can be so doped or so heated isn't calculated."], "caution": "Some of these results are doubtful; see the notes after them.", "values": {"net_doping_per_cm3": [1e+18, 1e+19, 1e+20, 1e+21], "seebeck_coefficient_microvolt_per_K": {"300 K": [-585, -388, -200, -64], "600 K": [-679, -481, -287, -114], "900 K": [-702, -533, -336, -152]}, "seebeck_coefficient_with_scattering_by_density_of_states_microvolt_per_K": {"300 K": [-534, -337, -151, -43], "600 K": [-626, -428, -235, -82], "900 K": [-544, -481, -287, -113]}, "seebeck_coefficient_by_axis_microvolt_per_K": {"a": {"300 K": [-584, -386, -198, -63], "600 K": [-678, -480, -285, -116], "900 K": [-699, -536, -340, -159]}, "c": {"300 K": [-587, -390, -202, -65], "600 K": [-681, -483, -288, -112], "900 K": [-705, -530, -333, -145]}}, "conductivity_over_relaxation_time_1e18_per_ohm_m_s": {"300 K": [0.047, 0.47, 4.7, 42], "600 K": [0.044, 0.44, 4.4, 40], "900 K": [0.042, 0.41, 4.1, 38]}, "conductivity_over_relaxation_time_by_axis_1e18_per_ohm_m_s": {"a": {"300 K": [0.037, 0.37, 3.6, 31], "600 K": [0.034, 0.34, 3.4, 30], "900 K": [0.033, 0.32, 3.1, 30]}, "c": {"300 K": [0.068, 0.68, 6.7, 62], "600 K": [0.064, 0.64, 6.4, 59], "900 K": [0.062, 0.6, 5.9, 55]}}, "undoped_seebeck_coefficient_microvolt_per_K": {"600 K": -81, "900 K": null}, "undoped_seebeck_coefficient_with_scattering_by_density_of_states_microvolt_per_K": {"600 K": 707, "900 K": 466}, "undoped_seebeck_coefficient_by_axis_microvolt_per_K": {"a": {"600 K": 1, "900 K": 27}, "c": {"600 K": null, "900 K": null}}, "undoped_conductivity_over_relaxation_time_1e18_per_ohm_m_s": {"600 K": 0.00016, "900 K": 0.011}, "undoped_conductivity_over_relaxation_time_by_axis_1e18_per_ohm_m_s": {"a": {"600 K": 0.00013, "900 K": 0.0092}, "c": {"600 K": 0.00021, "900 K": 0.014}}, "undoped_carriers_of_each_sign_per_cm3": {"600 K": 1800000000000000.0, "900 K": 1.3e+17}, "fermi_level_above_the_conduction_band_bottom_eV": {"300 K": [-0.11, -0.05, 0.02, 0.16], "600 K": [-0.28, -0.16, -0.03, 0.15], "900 K": [-0.47, -0.29, -0.11, 0.12]}, "conductivity_mass_in_electron_masses": {"300 K": [0.59, 0.6, 0.6, 0.68], "600 K": [0.64, 0.64, 0.65, 0.7], "900 K": [0.69, 0.69, 0.69, 0.74]}, "seebeck_mass_in_electron_masses": {"300 K": [2.0, 2.0, 2.1, 2.2], "600 K": [2.1, 2.1, 2.1, 2.1], "900 K": [2.1, 2.1, 2.1, 2.1]}, "highest_power_factor_over_relaxation_time_1e10_W_per_m_K2_s": {"300 K": 21, "600 K": 55, "900 K": 88}, "doping_at_that_power_factor_per_cm3": {"300 K": 3e+20, "600 K": 6e+20, "900 K": 1e+21}, "seebeck_coefficient_at_that_power_factor_microvolt_per_K": {"300 K": -120, "600 K": -148, "900 K": -155}, "gap_of_these_bands_eV": 1.12}, "structure": {"cell": {"a": 3.416, "c": 14.148}, "sites": [["Na", "2a", 0, 0, 0], ["Nb", "2b", 0, 0, 0.25], ["S", "4f", "1/3", "2/3", 0.1402]], "relaxed_in": "r²SCAN", "starting_structure": "a measured one from the Crystallography Open Database"}, "ground_state": {"method": "r²SCAN", "program": "dft", "energy_above_hull_meV_per_atom": 0, "magnetic_order": "none"}, "notes_on_the_results": {"notes": ["The bands are r²SCAN's, corrected by a fit to HSE06's own levels at 44 k-points. Near the edges the fit misses a point that is left out of it by about 2 meV, on average.", "The bands have a gap of 1.12 eV.", "The sums count the calculated bands' states within 1.2 eV of the band edges, with BoltzTraP2's limit on the Fermi function's argument (fd._FD_XMAX) set to 60. For the second set, our script finds the mean squared velocity at each energy in bins of 0.005 meV, on up to eight randomly shifted k-meshes.", "BoltzTraP2 interpolated the bands from 281 k-points that symmetry leaves distinct, and misses further points near the edges by about 1 meV. The crystal's lattice planes lie up to 14.1 Å apart, so each k-point near a band edge was put on a line of 12 across the zone, at right angles to those planes. As a check, the sums were repeated with lines of half as many, and with a Fourier series that is smoother from one line to the next, each time with other random shifts. That changes the given tables of Seebeck coefficients and conductivities by 5% or less, with a coefficient's size taken as at least 86 μV/K and at most 500. Any that it changes by over 5%, or doesn't give, is null, as is an axis's coefficient wherever its conductivity is. So is any mass or power factor that rests on one, or itself changes by over 10%, or whose best doping isn't settled.", "The undoped crystal's own electrons and holes change the coefficient by 10 μV/K or more up to 10¹⁸ per cm³ at 900 K, and the second set's often at heavier doping and lower temperature too. Those values hang on the gap, and on giving electrons and holes the same relaxation time.", "The undoped values hang on the gap, and the coefficient above all on the assumption that electrons and holes have the same relaxation time. At 600 K the two sets disagree even in its sign, so the bands alone don't settle it. At 600 K they hold only for a perfect crystal, since a real one's defects can outnumber so few carriers. At 300 K so few carriers cross the gap that they aren't given.", "The remaining notes are on the crystal's structure and ground state.", "At its size, the gap in r²SCAN is typically 20 to 40% too narrow, by our tests, and can be under half the real one."]}, "run_times": {"this_property": ["r²SCAN+SOC single point with band energies, 3 runs (8 atoms, 162 k-points): from 6 s (bands at 18 k-points) to 12 s (bands at 104 k-points) on 16 vCPUs (AMD EPYC), summing to 27 s.", "r²SCAN+SOC single point with band energies, 2 runs (8 atoms, 162 k-points): 10 s (bands at 4 k-points) and 15 s (bands at 14 k-points) on 4 vCPUs (AMD EPYC).", "Gaussian-process model of a hybrid's correction to the bands, 3 runs: 1 to 2 s each on 4 vCPUs (AMD EPYC), summing to 4 s.", "HSE06+SOC single point with band energies, 2 runs (8 atoms, 72 k-points, light settings): 58 s (bands at 12 k-points) and 75 s (bands at 18 k-points) on 16 vCPUs (AMD EPYC).", "r²SCAN+SOC single point with band energies (8 atoms, 162 k-points, bands at 173 k-points): 46 s on 16 vCPUs (Intel Xeon).", "BoltzTraP2, band interpolation and Boltzmann transport, 3 runs (8 atoms, 8 bands): from 31 s (281 irreducible k-points) to 34 s (194 irreducible k-points) on 4 vCPUs (AMD EPYC), summing to 98 s.", "Together these used 63 vCPU-minutes."]}}